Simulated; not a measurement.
{"formula": "K2NiRh2Se6", "space_group": "C2/m", "property": "band gap", "method": {"name": "HSE06, without phonons or spin–orbit coupling, but for the values that name the coupling", "program": "dft", "known_error": "In our tests on eight compounds of Cr, Fe, Co or Ni without moments, HSE06's gap was always wider than the measured one, by 0.5 to 2.3 eV, about as much as it lay above plain r²SCAN's."}, "notes": ["In our tests on eight semiconductors of Ru or Ir, HSE06's gaps were 0.3 eV wider than measured on average, and r²SCAN's were the nearer in six.", "HSE06's band edges were sought on its k-mesh, at points where the ground state's bands lie at or near their edges, and where its own levels pointed to a narrower gap. So a place that symmetry doesn't fix is usually taken from those bands, and is only rough.", "The change that spin–orbit coupling makes to the gap is from HSE06 made self-consistent with it.", "Coordinates of k are in the reciprocal axes of the conventional cell."], "structure": {"cell": {"a": 6.431, "b": 11.142, "c": 7.746, "beta": 106.71}, "sites": [["K", "4g", 0, 0.17, 0], ["Ni", "2c", 0, 0, 0.5], ["Rh", "4h", 0, 0.3323, 0.5], ["Se", "4i", 0.2679, 0, 0.3324], ["Se", "8j", 0.2205, 0.1609, 0.6665]], "relaxed_in": "r²SCAN", "starting_structure": "a calculated one from the Alexandria database"}, "values": {"band_gap_eV": 1.04, "gap_type": "indirect", "valence_top_at": "Γ", "conduction_bottom_at": "near k = (0.25, 0.74, 0.22)", "least_direct_gap_eV": 1.27, "least_direct_gap_at": "zone-boundary point k = (0, 0, 0.5)", "band_gap_with_spin_orbit_eV": 0.87, "least_direct_gap_with_spin_orbit_eV": 1.1}, "ground_state": {"method": "r²SCAN", "program": "dft", "energy_above_hull_meV_per_atom": 15, "band_gap_eV": 0.69, "magnetic_order": "none"}, "run_times": {"this_property": ["HSE06 single point with band energies, 2 runs (11 atoms): 32 s (3×3×3 k-mesh, bands at 9 k-points) and 66 s (80 k-points, bands at 7 k-points) on 16 vCPUs (Intel Xeon).", "HSE06 single point, 2 runs (11 atoms): 23 s (3×3×3 k-mesh) and 58 s (80 k-points) on 16 vCPUs (Intel Xeon).", "r²SCAN+SOC single point with band energies (11 atoms, 48 k-points, with a search for the band edges over many further k-points): 19 s on 16 vCPUs (Intel Xeon).", "HSE06+SOC single point with band energies (11 atoms, 3×3×3 k-mesh, bands at 3 k-points): 4.5 min on 32 vCPUs (Intel Xeon).", "Together these used 3.3 vCPU-hours."]}}